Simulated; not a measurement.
{"formula": "Ta4AlC3", "space_group": "P6_3/mmc", "property": "the elastic constants, and the bulk, shear and Young's moduli", "method": {"name": "small strains, starting from the crystal as relaxed in r²SCAN+rVV10", "program": "our DFT code", "run_in": "r²SCAN+rVV10", "as_run": ["Our DFT code strained the relaxed crystal, in r²SCAN+rVV10."], "in_general": "The cell is strained slightly along each independent direction, its atoms are relaxed, and the elastic constants are read from the stresses, in the ground state's own method and magnetic order. The moduli are Hill's means for a dense polycrystal at 0 K. They say how a perfect crystal gives at first, and nothing of when it yields or breaks. Our DFT code, VASP or ABINIT gives the forces and stresses, and our own scripts fit the constants to them. Outside our DFT code they also relax the atoms, and they correct VASP's stress for its cutoff.", "caveats": ["Two forms have this group. This is α, of the Ti₄AlN₃ type, and β is calculated apart."]}, "notes": ["Our DFT code strained the relaxed crystal, in r²SCAN+rVV10."], "caution": "Some of these results are doubtful; see the notes after them.", "structure": {"cell": {"a": 3.119, "c": 24.125}, "sites": [["Ta", "4e", 0, 0, 0.1575], ["Ta", "4f", "1/3", "2/3", 0.0553], ["Al", "2c", "1/3", "2/3", 0.25], ["C", "2a", 0, 0, 0], ["C", "4f", "1/3", "2/3", 0.6079]], "relaxed_in": "r²SCAN+rVV10", "starting_structure": "a measured one from the Crystallography Open Database"}, "values": {"bulk_modulus_in_GPa": 252, "shear_modulus_in_GPa": 161, "Young's_modulus_in_GPa": 399}, "notes_on_the_results": {"notes": ["Elastic constants in GPa (atoms relaxed under strains of about 2%, x along a and y in the plane of a and b): C₁₁ = 468, C₁₂ = 162, C₁₃ = 155, C₃₃ = 399, C₄₄ = 187.", "A polycrystal, by Hill's mean: bulk modulus 252 GPa, shear modulus 161 GPa, Young's modulus 399 GPa, Poisson's ratio 0.24.", "A strain moves atoms by up to 0.06 Å, so a constant may depend on the strain's size."]}, "run_times": {"this_calculation": ["Our DFT code, r²SCAN+rVV10 relaxation in a fixed cell for the elastic constants, 5 runs (16 atoms, 1,452 k-points): from 33 s (3 steps) to 2.4 min (6 steps) on 16 vCPUs, summing to 6.3 min.", "Our DFT code, r²SCAN+rVV10 single point for the elastic constants (16 atoms, 1,452 k-points): 10 s on 16 vCPUs (AMD EPYC).", "Together these used 1.7 vCPU-hours."]}}